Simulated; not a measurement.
{"material": "amorphous SiO₂/largely crystalline HfO₂ with an oxide layer of 75% Be and 25% Th", "family": "dipole layers between amorphous silica and largely crystalline hafnia", "design": {"dopant": "Be", "codopant": "Th", "share": 25}, "added_cations_1e14_per_cm2": {"Be": 5.44, "Th": 1.81}, "method": "Learned potentials made this structure. NEP89 quenched the two films, and PET-MAD relaxed them, and then, with every mass set to 25 u, melted the middle of the stack at 5000 K, held it at 3200 K for 4.5 ps, cooled it to 1400 K in 9 ps and then to 100 K, and relaxed it. r²SCAN at 500 eV (PAW, Γ point, dipole correction) then relaxed it for up to 12 steps, towards 0.12 eV/Å. Atoms tagged 0 stayed where the potentials put them, and those tagged 2 moved as one body. The undoped stacks' and crystalline oxides' values were calculated beforehand in the DFT code, with the same PAW files. A threshold shift is the vacuum step of a blank, which is the same stack with a layer of HfO₂, less this stack's.", "check_against_measurements": "This method missed its check: for six elements, differences between mean shifts were 0.32 V off, where 0.25 was allowed and predicting no change gives 0.44. That supports a large change's direction, and not its size. The other quantities are unchecked. No measured shift was compared for Be. No measured shift was compared for Th.", "limits": "There is no silicon channel, gate metal or fixed charge, and the layer was put at the interface by hand. The potentials have no explicit long-range electrostatics. PET-MAD's energies favour large dipoles more than r²SCAN's do, so it probably exaggerates differences between layers. The slab's free faces can set its gap. The melt's height is fixed by an assumed volume for each oxide, which the added thickness mostly repeats.", "note": "This is one small glass. Its step scatters from glass to glass by 0.6 to 1.2 V, depending on the layer, so only the mean of many is a prediction. A state's shares are as the DFT code divides it among the atoms, and another division would give other shares.", "zero_of_the_shifts": "The blank only adds HfO₂ to HfO₂, which should shift nothing, yet its vacuum step lies 0.26 ± 0.05 V from that of the stack with no layer, for an unknown cause. So the zero of these shifts is unsure by about that much, and those from the blank were mostly more negative than the measured ones. This layer's mean shift is negative from the blank and positive from the stack with no layer, so the calculation doesn't show which way it moves a threshold.", "threshold_shift_of_all_cells_V": {"mean": -0.109, "standard_error": 0.065, "cells": 127, "mean_from_the_stack_with_no_layer": 0.157}, "r2SCAN": {"vacuum_step_hafnia_less_silica_eV": -0.109, "slab_gap_eV": 4.082, "highest_filled_state_shares": {"O": 0.95, "Si": 0.0, "Hf": 0.05, "Be": 0.0, "Th": 0.0}, "lowest_empty_state_shares": {"O": 0.57, "Si": 0.07, "Hf": 0.23, "Be": 0.03, "Th": 0.1}, "threshold_shift_V": -0.859, "largest_force_left_eV_per_angstrom": 0.079, "dopants": {"Be": {"effective_coordination_number": 3.06, "oxygen_bond_angstrom": 1.57, "share_of_its_oxygens_on_Si": 0.59, "share_of_its_oxygens_on_Hf": 0.65}, "Th": {"effective_coordination_number": 5.39, "oxygen_bond_angstrom": 2.326, "share_of_its_oxygens_on_Si": 0.18, "share_of_its_oxygens_on_Hf": 0.73}}, "Si_O_Si_bridges": 41, "oxygens_on_one_Si": 14, "O_O_bonds": 0}, "structure_from_the_learned_potentials": {"cell_angstrom": [10.5, 10.5, 28.0], "elements": "O O O Si O O Si O O Si Si Si O O Si Si O Si O Si O Si Si Si O O Si O Si O O O Si Si O O Si O O Si O O Si O O O O O O O O O O Si O Si Si O O Si O O O O O O O O Si O O O O Hf Hf O O O O O O O O Hf Hf O O Hf O O O Hf O O O O Hf Hf O O O O Hf O Hf O O O Hf O Hf Hf O O O O O Hf Hf Hf O O O Hf Hf O O Hf O Hf O O O Hf O Hf O O O O Hf O Hf O O Be Be O O O O Th Be O O Be O O Be Th O Be", "tags": "011011110011110001000010000011011101011110111101000011001110011110001010212112212221211212111111112222111222212212111221122122111222221121122211111111111111111111", "positions_angstrom": [[9.99, 1.163, 5.248], [6.698, 1.089, 10.755], [8.089, 3.822, 17.248], [6.334, 0.602, 7.038], [10.443, 8.59, 9.208], [7.71, 2.79, 12.29], [7.825, 2.276, 10.762], [8.599, 7.319, 12.104], [8.33, 4.993, 7.741], [7.31, 4.896, 9.005], [10.446, 1.891, 9.216], [4.059, 8.652, 9.543], [7.35, 8.906, 10.429], [0.48, 3.096, 10.149], [10.016, 8.405, 7.629], [2.273, 7.023, 6.858], [2.165, 5.665, 5.96], [7.45, 7.315, 15.873], [5.89, 4.426, 8.324], [10.462, 2.546, 6.037], [2.137, 4.033, 8.029], [7.879, 7.685, 5.815], [3.475, 4.27, 11.85], [8.198, 4.75, 6.124], [9.816, 9.944, 7.128], [5.176, 10.099, 6.486], [4.969, 8.501, 6.708], [7.59, 0.715, 6.02], [3.774, 1.647, 13.281], [7.31, 6.249, 9.923], [8.616, 7.689, 7.252], [4.361, 3.07, 12.562], [0.628, 4.321, 11.172], [7.338, 7.416, 11.081], [2.608, 6.528, 8.383], [7.67, 3.632, 9.912], [9.007, 10.452, 5.803], [1.888, 3.896, 12.238], [3.529, 4.455, 10.23], [6.508, 10.207, 9.931], [1.072, 9.62, 11.458], [3.49, 7.952, 6.264], [4.44, 7.166, 12.038], [6.045, 7.268, 12.056], [9.056, 1.518, 9.988], [3.434, 0.589, 12.162], [8.546, 9.016, 5.051], [9.912, 4.842, 12.024], [6.987, 0.029, 8.403], [0.841, 7.789, 6.907], [8.214, 6.169, 5.281], [1.482, 3.083, 5.676], [3.701, 8.367, 12.851], [0.568, 10.372, 12.881], [6.249, 7.796, 5.97], [5.566, 3.624, 6.925], [2.422, 5.136, 9.198], [9.738, 9.629, 13.462], [0.908, 0.615, 9.342], [2.477, 4.132, 6.445], [10.492, 2.224, 7.62], [8.03, 1.499, 14.792], [4.934, 9.866, 10.162], [2.552, 9.163, 9.291], [3.96, 7.366, 10.514], [5.664, 2.043, 7.238], [4.088, 3.887, 6.297], [4.992, 8.235, 8.297], [1.08, 9.602, 9.813], [6.736, 4.058, 5.877], [1.207, 5.502, 10.214], [9.41, 3.754, 5.694], [3.576, 0.362, 20.935], [6.98, 0.15, 18.489], [2.163, 5.618, 21.42], [4.942, 2.065, 18.801], [8.83, 6.624, 16.483], [8.784, 2.12, 22.9], [8.786, 9.116, 22.901], [5.153, 9.608, 18.76], [1.048, 0.369, 21.135], [6.299, 3.87, 21.135], [0.726, 9.12, 22.947], [9.307, 3.626, 18.735], [10.08, 0.368, 22.527], [10.144, 8.54, 18.49], [1.865, 9.793, 13.728], [2.164, 9.118, 21.42], [6.271, 6.446, 15.225], [8.785, 5.62, 22.902], [0.693, 3.559, 14.897], [1.521, 2.235, 16.32], [7.593, 2.046, 19.083], [0.274, 2.836, 17.728], [1.357, 8.315, 16.211], [4.159, 6.975, 17.751], [5.679, 7.58, 18.918], [6.335, 2.958, 17.4], [8.827, 7.363, 20.942], [3.534, 9.116, 22.893], [8.828, 0.364, 20.944], [0.726, 2.119, 22.948], [8.96, 10.411, 15.366], [4.43, 9.46, 15.576], [2.894, 8.516, 14.925], [6.3, 0.371, 21.134], [3.574, 3.866, 20.937], [1.046, 3.868, 21.132], [4.827, 7.368, 22.522], [2.6, 5.437, 19.367], [7.416, 9.12, 21.428], [2.162, 2.12, 21.42], [8.063, 8.494, 14.856], [5.974, 2.119, 22.948], [9.88, 5.5, 18.701], [0.23, 0.458, 16.049], [3.08, 3.379, 16.845], [4.827, 0.368, 22.52], [10.08, 3.868, 22.526], [0.959, 9.626, 17.6], [2.389, 2.081, 19.349], [1.049, 7.368, 21.134], [6.301, 7.37, 21.137], [3.528, 3.671, 18.85], [4.827, 3.868, 22.521], [5.974, 5.618, 22.949], [8.392, 10.287, 17.212], [6.664, 2.477, 13.931], [6.885, 7.867, 17.303], [7.414, 2.12, 21.427], [3.532, 2.117, 22.89], [3.534, 5.62, 22.892], [0.727, 5.617, 22.946], [10.08, 7.368, 22.526], [2.026, 5.773, 17.01], [8.776, 7.153, 18.647], [3.576, 7.364, 20.935], [7.098, 6.073, 19.295], [7.454, 8.887, 19.401], [8.825, 3.867, 20.944], [7.415, 5.619, 21.429], [5.974, 9.121, 22.948], [3.605, 0.438, 18.828], [2.246, 9.398, 19.16], [6.007, 0.95, 16.738], [2.774, 6.368, 18.196], [2.919, 9.709, 12.481], [5.191, 4.51, 17.908], [2.531, 0.562, 17.116], [5.111, 1.166, 14.162], [5.941, 3.593, 15.402], [4.363, 5.387, 15.907], [9.114, 8.11, 13.576], [10.104, 6.858, 13.889], [4.031, 5.649, 12.507], [5.147, 0.277, 15.623], [2.595, 2.084, 14.289], [2.843, 6.553, 14.743], [1.212, 2.672, 13.628], [0.411, 5.783, 15.708], [0.446, 1.454, 12.934], [9.586, 6.196, 12.586]]}, "structure_after_r2SCAN": {"cell_angstrom": [10.5, 10.5, 28.0], "elements": "O O O Si O O Si O O Si Si Si O O Si Si O Si O Si O Si Si Si O O Si O Si O O O Si Si O O Si O O Si O O Si O O O O O O O O O O Si O Si Si O O Si O O O O O O O O Si O O O O Hf Hf O O O O O O O O Hf Hf O O Hf O O O Hf O O O O Hf Hf O O O O Hf O Hf O O O Hf O Hf Hf O O O O O Hf Hf Hf O O O Hf Hf O O Hf O Hf O O O Hf O Hf O O O O Hf O Hf O O Be Be O O O O Th Be O O Be O O Be Th O Be", "tags": "011011110011110001000010000011011101011110111101000011001110011110001010212112212221211212111111112222111222212212111221122122111222221121122211111111111111111111", "positions_angstrom": [[9.99, 1.163, 5.248], [6.753, 1.066, 10.764], [8.196, 3.508, 17.184], [6.334, 0.602, 7.038], [10.454, 8.553, 9.196], [7.816, 2.743, 12.297], [7.869, 2.272, 10.76], [8.674, 7.214, 12.055], [8.33, 4.993, 7.741], [7.31, 4.896, 9.005], [10.499, 1.856, 9.207], [4.097, 8.612, 9.572], [7.447, 8.902, 10.43], [0.613, 3.02, 10.135], [10.016, 8.405, 7.629], [2.273, 7.023, 6.858], [2.165, 5.665, 5.96], [7.529, 7.019, 15.799], [5.89, 4.426, 8.324], [10.462, 2.546, 6.037], [2.137, 4.033, 8.029], [7.879, 7.685, 5.815], [3.565, 4.155, 11.786], [8.198, 4.75, 6.124], [9.816, 9.944, 7.128], [5.176, 10.099, 6.486], [4.969, 8.501, 6.708], [7.59, 0.715, 6.02], [3.844, 1.484, 13.195], [7.319, 6.259, 9.887], [8.616, 7.689, 7.252], [4.41, 2.908, 12.462], [0.718, 4.244, 11.164], [7.405, 7.399, 11.066], [2.608, 6.528, 8.383], [7.653, 3.633, 9.926], [9.007, 10.452, 5.803], [1.983, 3.85, 12.209], [3.58, 4.394, 10.169], [6.561, 10.18, 9.944], [1.045, 9.507, 11.434], [3.49, 7.952, 6.264], [4.522, 7.051, 11.992], [6.113, 7.265, 12.04], [9.093, 1.54, 9.958], [3.462, 0.421, 12.094], [8.546, 9.016, 5.051], [9.956, 4.717, 11.967], [6.987, 0.029, 8.403], [0.841, 7.789, 6.907], [8.214, 6.169, 5.281], [1.482, 3.083, 5.676], [3.717, 8.204, 12.799], [0.606, 10.205, 12.883], [6.249, 7.796, 5.97], [5.566, 3.624, 6.925], [2.459, 5.123, 9.194], [9.788, 9.447, 13.454], [0.926, 0.552, 9.308], [2.477, 4.132, 6.445], [10.492, 2.224, 7.62], [8.063, 1.207, 14.717], [5.004, 9.796, 10.199], [2.592, 9.123, 9.329], [4.042, 7.27, 10.468], [5.664, 2.043, 7.238], [4.088, 3.887, 6.297], [4.992, 8.235, 8.297], [1.1, 9.548, 9.813], [6.736, 4.058, 5.877], [1.258, 5.464, 10.227], [9.41, 3.754, 5.694], [3.711, 0.03, 20.863], [7.02, -0.15, 18.474], [2.299, 5.287, 21.348], [5.06, 1.718, 18.75], [8.919, 6.335, 16.39], [8.92, 1.788, 22.828], [8.922, 8.784, 22.829], [5.232, 9.268, 18.7], [1.184, 0.037, 21.063], [6.435, 3.538, 21.063], [0.862, 8.788, 22.875], [9.4, 3.345, 18.683], [10.215, 0.036, 22.455], [10.21, 8.244, 18.387], [1.912, 9.618, 13.707], [2.3, 8.787, 21.348], [6.384, 6.139, 15.11], [8.92, 5.288, 22.83], [0.767, 3.319, 14.894], [1.6, 1.965, 16.302], [7.694, 1.746, 19.033], [0.382, 2.54, 17.722], [1.421, 8.034, 16.131], [4.257, 6.668, 17.704], [5.769, 7.253, 18.892], [6.443, 2.646, 17.358], [8.963, 7.031, 20.87], [3.67, 8.784, 22.821], [8.963, 0.032, 20.872], [0.861, 1.788, 22.876], [8.993, 10.148, 15.366], [4.529, 9.213, 15.452], [2.968, 8.286, 14.862], [6.436, 0.039, 21.062], [3.71, 3.534, 20.865], [1.182, 3.537, 21.06], [4.963, 7.037, 22.45], [2.714, 5.1, 19.287], [7.551, 8.788, 21.356], [2.298, 1.788, 21.348], [8.128, 8.233, 14.82], [6.109, 1.787, 22.876], [9.982, 5.207, 18.6], [0.267, 0.198, 16.042], [3.182, 3.088, 16.787], [4.963, 0.036, 22.448], [10.215, 3.536, 22.454], [1.037, 9.329, 17.54], [2.499, 1.751, 19.275], [1.185, 7.036, 21.062], [6.436, 7.038, 21.065], [3.644, 3.341, 18.792], [4.963, 3.536, 22.449], [6.11, 5.286, 22.877], [8.41, 9.983, 17.185], [6.748, 2.259, 13.889], [6.95, 7.5, 17.244], [7.55, 1.788, 21.355], [3.668, 1.785, 22.818], [3.67, 5.288, 22.82], [0.863, 5.286, 22.874], [10.215, 7.036, 22.454], [2.153, 5.498, 16.927], [8.851, 6.845, 18.557], [3.712, 7.032, 20.863], [7.217, 5.735, 19.233], [7.544, 8.561, 19.325], [8.96, 3.535, 20.872], [7.55, 5.288, 21.357], [6.11, 8.789, 22.876], [3.691, 0.109, 18.746], [2.336, 9.082, 19.079], [6.072, 0.662, 16.668], [2.872, 6.063, 18.143], [2.976, 9.565, 12.499], [5.295, 4.195, 17.855], [2.621, 0.263, 17.026], [5.171, 0.97, 14.067], [6.03, 3.317, 15.37], [4.463, 5.115, 15.877], [9.192, 7.937, 13.557], [10.201, 6.7, 13.816], [4.197, 5.508, 12.425], [5.232, 0.038, 15.525], [2.677, 1.905, 14.217], [3.003, 6.329, 14.668], [1.257, 2.443, 13.656], [0.518, 5.57, 15.639], [0.484, 1.288, 12.921], [9.657, 6.078, 12.521]]}, "run_times": ["melt and quench of 2 cells with the learned potential PET-MAD, 64 runs (162 atoms): 2,350 to 7,315 s each on 4 vCPUs (AMD EPYC, Intel Xeon).", "r²SCAN relaxation, 128 runs (162 atoms): 141 to 1,270 s each on 16 vCPUs (AMD EPYC, Intel Xeon).", "HSE06 single point, 4 runs (162 atoms): 645 to 1,052 s each on 16 vCPUs (AMD EPYC, Intel Xeon)."]}